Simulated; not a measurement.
{"formula": "CsTcHCl6", "space_group": "Cm", "property": "orbital make-up of the electronic states", "method": {"name": "r²SCAN+rVV10, with Löwdin's projections of the states", "program": "our DFT code", "known_error": "In our tests on 61 crystals, our DFT code and VASP agreed within 0.05 eV on a centre and 1 point on a share nine times in ten, but another choice of orbitals often changes a share by 10 to 60% of itself, and typically moves a centre by 0.1 eV, or by 0.3 for an early metal's d and 0.7 for a metal's p."}, "notes": ["Our DFT code projects the states on free atoms' orbitals, made orthogonal by Löwdin's method, and our own script averages over energy, so counts and shares are approximate.", "A shell's centre is the mean energy of the middle 80% of its filled states, over all its element's atoms, and its marks are the means around their 10% and 90% points. Its count includes its share of the bonds, so a formally empty shell has one too.", "Energies are from the valence-band top, and states are counted down to −12 eV, or −17 for Cs 5p and Cl 3p. A shell may have gaps between its marks, so its centre is a mean and needn't be a level. Weight in a distant band can pull a mark far out, and the centre too.", "The shares of the highest filled and the lowest empty state are means over any states that are degenerate with them. Those within 0.3 eV can differ, since a flatter band nearby can outweigh that state.", "The rest of the states lies in shells that aren't named, such as most elements' outer s, or in no orbital, as between the atoms. Most metals' empty p shells aren't projected on, so their neighbours' counts and shares take in part of that weight.", "The empty d shell of Cs isn't projected on, so the other atoms' shares take in part of that weight.", "These states are calculated without spin–orbit coupling, which would split Cs 5p.", "The remaining notes are on the crystal's structure and ground state.", "Without a U, the gap in r²SCAN+rVV10 of a compound with moments on an open d shell can be several times too narrow.", "r²SCAN+rVV10 can choose the wrong magnetic order, or give one to a crystal that really has none."], "values": {"filled_shells": {"Cs 5p": {"electrons_per_atom": 6.0, "centre_eV": -6.49, "lower_mark_eV": -6.6, "upper_mark_eV": -6.1}, "Tc 4d": {"electrons_per_atom": 5.1, "centre_eV": -2.87, "lower_mark_eV": -4.4, "upper_mark_eV": -0.2}, "H 1s": {"electrons_per_atom": 0.5, "centre_eV": -6.6, "lower_mark_eV": -6.8, "upper_mark_eV": -5.0}, "Cl 3p": {"electrons_per_atom": 5.4, "centre_eV": -2.29, "lower_mark_eV": -4.6, "upper_mark_eV": -0.8}}, "shares_within_0.3_eV_of_the_valence_band_top_percent": {"Cl 3p": 54, "Tc 4d": 44, "the rest": 2}, "shares_within_0.3_eV_of_the_conduction_band_bottom_percent": {"Tc 4d": 76, "Cl 3p": 21, "the rest": 3}, "shares_of_the_highest_filled_state_percent": {"Cl 3p": 53, "Tc 4d": 46, "the rest": 1}, "shares_of_the_lowest_empty_state_percent": {"Tc 4d": 76, "Cl 3p": 20, "H 1s": 1, "the rest": 3}}, "structure": {"cell": {"a": 11.498, "b": 7.235, "c": 6.109, "beta": 100.69}, "sites": [["Cs", "2a", 0, 0, 0], ["Tc", "2a", 0.4038, 0, 0.3344], ["H", "2a", 0.3895, 0, 0.8192], ["Cl", "2a", 0.2918, 0, 0.6398], ["Cl", "2a", 0.5104, 0, 0.0382], ["Cl", "4b", 0.0283, 0.2706, 0.5173], ["Cl", "4b", 0.2749, 0.2281, 0.1577]], "relaxed_in": "r²SCAN+rVV10", "starting_structure": "a calculated one from the Alexandria database"}, "ground_state": {"method": "r²SCAN+rVV10", "program": "our DFT code", "energy_above_hull_meV_per_atom": 49, "magnetic_order": "antiferromagnetic"}, "notes_on_the_results": {"notes": ["The highest energy at which Cs 5p holds most of the states is −6.36 eV, with no empty range between that and the next filled states.", "The remaining notes are on the crystal's structure and ground state.", "The crystal's relaxation began in space group P1 with 9 atoms in the primitive cell, and ended within 0.03 Å of the higher symmetry of space group Cm."]}, "run_times": {"this_property": ["Our DFT code, r²SCAN+rVV10 single point with density of states (18 atoms, 48 k-points, 432-point k-mesh for the density of states, spin-polarised): 6.8 min on 16 vCPUs (Intel Xeon)."]}}